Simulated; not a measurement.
{"formula": "SrPdGe2Si", "space_group": "I4mm", "property": "surface energy and work function", "of": {"face": "(1 0 1)", "terminations": ["Ge, with Pd at 0.49 Å beneath it as cut", "Sr, with Ge at 1.04 Å beneath it as cut"]}, "method": {"name": "r²SCAN on a slab", "program": "dft", "known_error": "In our r²SCAN tests, work functions were 0.2 eV too low on average and up to 0.7 (37 faces of 16 crystals), and five elements' mean surface energies within 21% of measurement; compounds' are untested."}, "notes": ["The surface stress is rough: in our test on one face of a metal, it went from 0.8 to 1.9 N/m with the mesh and the thickness.", "The slab's two sides differ, so its energy and stress are their means, and any pair of numbers is in the order of the terminations.", "The slab is bare and stoichiometric. A learned potential (PET-OMat) chose its cut and starting positions, from which r²SCAN relaxed it, with its middle held. A reconstruction may have been missed, and no other thickness was tried."], "values": {"mean_surface_energy_J_per_m2": 0.96, "work_function_eV": [4.71, 2.26], "mean_tensile_surface_stress_averaged_over_directions_N_per_m": 1.2, "outer_atoms_move_out_from_slab_middle_A": [{"Ge": -0.17}, {"Sr": -0.27}]}, "structure": {"cell": {"a": 4.436, "c": 10.106}, "sites": [["Sr", "2a", 0, 0, 0], ["Pd", "2a", 0, 0, 0.3657], ["Ge", "4b", 0, 0.5, 0.245], ["Si", "2a", 0, 0, 0.6043]], "relaxed_in": "r²SCAN", "starting_structure": "a calculated one from the Open Quantum Materials Database", "slab": {"atoms": 20, "thickness_A": 16.2, "surface_cell": {"a": 4.44, "b": 5.95, "gamma": 111.9}}}, "ground_state": {"method": "r²SCAN", "program": "dft", "energy_above_hull_meV_per_atom": 13, "magnetic_order": "none"}, "notes_on_the_results": {"notes": ["The cut breaks 16.3 Sr–Ge (3.32 to 3.40 Å), 8.2 Sr–Pd (3.42 Å), 8.2 Sr–Si (3.31 Å), 4.1 Ge–Si (2.63 Å) and 4.1 Pd–Ge (2.53 Å) bonds per nm², for the two new faces together.", "Another cut of this face gives 0.92 J/m², as the mean of its two sides."]}, "run_times": {"this_property": ["The learned potential PET-OMat, first guess at the structure, which DFT may not use (5 atoms): 8 s on 4 vCPUs (AMD EPYC).", "The learned potential PET-OMat, screening and relaxations of candidate slabs, 3 runs (at most 112 atoms): from 23 s (1 face) to 3.1 min (12 faces) on 16 vCPUs, summing to 4.0 min.", "r²SCAN relaxation in a fixed cell, 5 runs (cell with vacuum): from 36 s (15 atoms, 81 k-points, 5 steps) to 2.5 min (40 atoms, 35 k-points, 5 steps) on 16 vCPUs (Intel Xeon), summing to 8.1 min.", "r²SCAN single point, 6 runs: from 32 s (10 atoms, 1,183 k-points) to 2.9 min (40 atoms, 70 k-points, cell with vacuum) on 16 vCPUs (Intel Xeon), summing to 10 min.", "r²SCAN single point, 4 runs: from 25 s (5 atoms, 13×13×13 k-mesh) to 1.8 min (5 atoms, 2,704 k-points) on 4 vCPUs (Intel Xeon), summing to 4.3 min.", "Together these used 6.3 vCPU-hours.", "These runs were for 5 cuts of its faces together."]}}